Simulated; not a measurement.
{"material": "amorphous Hf₆₃Al₃₇ oxynitride with 47% N", "family": "amorphous high-κ oxides", "design": {"base": "Hf", "second": "Al", "second_percent": 37, "third": null, "third_percent": 0, "fourth": null, "fourth_percent": 0, "nitrogen": 47}, "nominal_atomic_percent": {"Al": 14.98, "Hf": 25.51, "N": 27.97, "O": 31.54}, "method": "One cell of this glass, which learned potentials quenched from the melt and DFT then relaxed. One cell's values scatter about the glass's. Springs kept the hot anions from pairing. So fast a quench leaves more disorder than a real glass has, and the composition may really crystallise or unmix. VASP then calculated the cells in r²SCAN+rVV10 at one k-point, without spin. A cell counts as relaxed if no force is over 0.15 eV/Å. A learned potential proposes how the ions follow a strain or a field, and directions in which it slides are pinned. That can leave one cell's modulus a fifth too high. The moduli are Voigt's averages, an upper bound. Neighbours are counted within 1.32 times the cation's usual distance to its three nearest anions, and their means are over the cations. The mean bond length averages each kind of bond's median. The formation energy is from the elements' crystals and molecules, whose runs had their own cutoff and k-meshes, with no correction. The electrons' responses are plain r²SCAN's. The spectrum is of independent electrons on a finer mesh, with the empty bands raised by HSE06's shift. Tauc's line is fitted where α is 30,000 to 200,000 per cm, and no gap is given where it ends well below the cells' lowest transitions. The index is at 633 nm, from ε∞ in a finite field, with that spectrum's dispersion.", "check_against_measurements": {"summary": "Against measurements on dense films and bulk glasses of oxides and oxynitrides, this method's mean error, and its root-mean-square error in a change, were: density 1% low and 5% (45 cases); Young's modulus 18% low and 21% (29 cases); index 1% high and 3% (34 cases); dielectric constant κ 3% low and 37% (76 cases); Tauc gap 13% low and 23% (31 cases, and 1 with no value). Over amorphous materials of all sorts, they were 1% high and 2% for 50 bond lengths, and 1% high and 13% for 53 coordination numbers. No formation energy or thermal conductivity was compared.", "properties": {"density": {"bar": "met", "least_change_taken_as_resolved": "12%"}, "Young's modulus": {"bar": "missed, with an error in a change of 21% (23% among films), against a bar of 11% and 64% for predicting no change", "least_change_taken_as_resolved": "26%"}, "refractive index": {"bar": "missed, with an error in a change of 4.1% among films, against a bar of 3.5% and 19% for predicting no change", "least_change_taken_as_resolved": "7%"}, "dielectric constant κ": {"bar": "missed, with an error in a change of 37% (45% among films), against a bar of 15% and 90% for predicting no change", "least_change_taken_as_resolved": "57%"}, "Tauc gap": {"bar": "missed, with an error in a change of 23%, against a bar of 9% and 39% for predicting no change", "least_change_taken_as_resolved": "26%"}, "mean bond length": {"bar": "missed, with an error in a change of 2.7% among films, against a bar of 2% and 22% for predicting no change", "least_change_taken_as_resolved": "4%"}, "mean coordination number": {"bar": "missed, with an error in a change of 13% (15% among films), against a bar of 10% and 69% for predicting no change", "least_change_taken_as_resolved": "17%"}}}, "atoms_in_the_cell": {"Al": 16, "Hf": 25, "N": 28, "O": 32}, "density_g_per_cm3": 8.034, "youngs_modulus_gpa": 179.37, "mean_coordination": 5.293, "mean_bond_length_angstrom": 2.048, "formation_energy_ev_per_atom": -2.57, "static_dielectric_constant": 20.87, "refractive_index": 2.302, "tauc_gap_ev": 3.362, "bulk_modulus_gpa": 148.683, "shear_modulus_gpa": 69.045, "electronic_dielectric_constant": 5.029, "hse06_gap_between_levels_at_gamma_ev": 3.595, "failures": [], "structure_from_the_learned_potential": {"cubic_cell_side_angstrom": 10.626, "positions_angstrom": {"Al": [[3.883, 7.829, 7.13], [2.74, 2.781, 8.79], [4.437, 4.423, 1.915], [10.033, 6.926, 10.178], [10.005, 5.096, 5.575], [5.788, 7.695, 2.231], [3.366, 10.618, 7.176], [8.194, 7.425, 4.012], [1.9, 2.952, 1.401], [9.403, 10.357, 4.87], [1.915, 8.476, 9.415], [4.249, 9.706, 4.114], [6.173, 0.096, 0.825], [7.286, 10.279, 3.17], [4.898, 9.435, 9.079], [7.181, 7.962, 0.18]], "Hf": [[2.309, 8.184, 1.779], [6.024, 1.879, 8.968], [7.685, 4.697, 1.039], [1.888, 5.731, 7.288], [10.034, 9.432, 1.842], [6.846, 7.076, 7.367], [8.97, 2.294, 6.798], [0.017, 5.798, 2.447], [1.958, 5.651, 10.447], [1.769, 0.602, 4.099], [5.052, 2.026, 3.471], [5.413, 4.051, 6.904], [3.384, 0.586, 0.813], [8.884, 1.834, 10.605], [8.867, 9.859, 9.154], [2.467, 4.077, 4.484], [8.341, 4.599, 8.59], [4.624, 6.676, 4.648], [6.644, 9.977, 6.336], [1.455, 8.063, 4.847], [9.867, 2.5, 3.414], [5.054, 6.239, 9.798], [0.828, 0.502, 9.448], [10.081, 7.906, 7.282], [7.093, 4.643, 4.265]], "N": [[6.826, 9.141, 1.691], [5.446, 8.265, 6.214], [0.684, 7.191, 0.909], [6.031, 5.612, 5.828], [4.194, 8.149, 3.096], [0.438, 6.566, 6.033], [1.189, 4.541, 1.305], [8.102, 8.944, 7.427], [2.959, 7.007, 5.816], [7.141, 2.915, 7.504], [9.79, 4.121, 7.109], [9.139, 5.322, 10.423], [10.011, 0.22, 0.31], [6.055, 8.019, 9.221], [9.666, 1.591, 8.695], [2.91, 10.035, 5.411], [6.309, 6.421, 0.897], [8.913, 8.341, 10.486], [0.367, 4.282, 4.126], [1.212, 9.487, 3.049], [0.884, 6.896, 8.864], [3.258, 9.104, 8.263], [9.098, 0.199, 3.093], [3.918, 5.102, 3.519], [0.231, 9.46, 8.512], [5.311, 0.227, 7.81], [6.323, 5.329, 8.491], [2.005, 9.833, 0.185]], "O": [[3.17, 7.378, 10.606], [9.483, 7.669, 2.88], [7.329, 0.47, 10.081], [7.803, 9.082, 4.555], [3.908, 4.894, 0.301], [8.224, 0.608, 5.876], [4.728, 9.802, 0.193], [7.321, 3.225, 10.183], [3.695, 6.337, 8.194], [3.627, 2.783, 1.967], [5.749, 3.08, 5.013], [1.891, 4.298, 8.866], [5.736, 0.057, 4.435], [9.053, 2.934, 1.639], [10.436, 9.104, 5.594], [2.179, 2.069, 10.451], [6.566, 6.806, 3.573], [3.71, 0.302, 2.806], [3.121, 2.187, 4.48], [4.44, 3.037, 8.487], [8.473, 3.2, 4.725], [0.036, 1.23, 5.019], [3.061, 4.228, 6.37], [2.334, 1.248, 7.979], [6.09, 3.846, 2.45], [8.738, 6.505, 7.961], [1.1, 1.856, 2.513], [5.058, 1.522, 0.101], [1.59, 6.807, 3.305], [8.539, 6.081, 5.133], [6.48, 1.079, 2.291], [8.576, 5.185, 2.752]]}}, "structure_relaxed_by_dft": {"cubic_cell_side_angstrom": 10.622, "positions_angstrom": {"Al": [[3.884, 7.819, 7.139], [2.738, 2.772, 8.792], [4.441, 4.418, 1.908], [10.029, 6.919, 10.164], [9.997, 5.104, 5.562], [5.785, 7.686, 2.231], [3.355, 10.609, 7.166], [8.186, 7.424, 4.012], [1.895, 2.953, 1.395], [9.385, 10.34, 4.875], [1.904, 8.489, 9.411], [4.245, 9.706, 4.106], [6.153, 0.089, 0.823], [7.287, 10.276, 3.163], [4.891, 9.426, 9.082], [7.177, 7.952, 0.182]], "Hf": [[2.323, 8.168, 1.77], [6.032, 1.889, 8.977], [7.68, 4.696, 1.049], [1.882, 5.722, 7.283], [10.048, 9.418, 1.824], [6.864, 7.056, 7.331], [8.989, 2.288, 6.793], [0.008, 5.796, 2.443], [1.971, 5.653, 10.43], [1.766, 0.6, 4.104], [5.044, 2.027, 3.466], [5.396, 4.038, 6.899], [3.369, 0.588, 0.824], [8.858, 1.827, 0.015], [8.835, 9.842, 9.145], [2.458, 4.072, 4.458], [8.362, 4.583, 8.597], [4.625, 6.675, 4.661], [6.622, 9.988, 6.334], [1.459, 8.062, 4.834], [9.851, 2.465, 3.422], [5.068, 6.233, 9.784], [0.813, 0.51, 9.435], [10.069, 7.903, 7.266], [7.079, 4.633, 4.257]], "N": [[6.822, 9.135, 1.687], [5.448, 8.259, 6.22], [0.687, 7.198, 0.903], [6.03, 5.598, 5.814], [4.194, 8.147, 3.093], [0.448, 6.565, 6.018], [1.224, 4.561, 1.313], [8.095, 8.939, 7.405], [2.954, 7.016, 5.823], [7.144, 2.91, 7.499], [9.797, 4.126, 7.1], [9.146, 5.316, 10.433], [9.995, 0.213, 0.302], [6.064, 8.018, 9.223], [9.652, 1.635, 8.725], [2.912, 10.023, 5.401], [6.314, 6.413, 0.903], [8.914, 8.336, 10.494], [0.35, 4.287, 4.116], [1.229, 9.49, 3.034], [0.893, 6.908, 8.846], [3.249, 9.097, 8.257], [9.108, 0.211, 3.091], [3.933, 5.091, 3.519], [0.201, 9.465, 8.504], [5.304, 0.222, 7.823], [6.329, 5.319, 8.459], [1.99, 9.828, 0.191]], "O": [[3.192, 7.367, 10.605], [9.501, 7.675, 2.905], [7.323, 0.463, 10.089], [7.803, 9.086, 4.545], [3.917, 4.89, 0.297], [8.217, 0.612, 5.872], [4.704, 9.797, 0.199], [7.315, 3.227, 10.183], [3.704, 6.321, 8.192], [3.62, 2.784, 1.967], [5.751, 3.066, 5.012], [1.898, 4.289, 8.863], [5.733, 0.062, 4.43], [9.051, 2.958, 1.655], [10.44, 9.109, 5.587], [2.182, 2.069, 10.442], [6.558, 6.813, 3.58], [3.708, 0.302, 2.81], [3.124, 2.184, 4.477], [4.438, 3.025, 8.489], [8.471, 3.205, 4.719], [0.035, 1.229, 5.032], [3.058, 4.222, 6.342], [2.329, 1.251, 7.969], [6.095, 3.835, 2.439], [8.747, 6.5, 7.978], [1.103, 1.871, 2.526], [5.05, 1.515, 0.109], [1.591, 6.807, 3.298], [8.521, 6.102, 5.158], [6.477, 1.075, 2.283], [8.557, 5.213, 2.761]]}}, "run_times": ["melt and quench on the learned potential PET-MAD-S 1.6 (with VASP's single points, to correct its pressure), 4 runs (96 to 104 atoms): 3,548 to 7,066 s each on 4 vCPUs (AMD EPYC, Intel Xeon).", "r²SCAN+rVV10 relaxation in VASP, 6 runs (96 to 104 atoms): 268 to 443 s each on 16 vCPUs (AMD EPYC, Intel Xeon).", "r²SCAN response to a field in VASP, 4 runs (96 to 104 atoms): 957 to 2,565 s each on 16 vCPUs (AMD EPYC, Intel Xeon).", "r²SCAN+rVV10 force constants in VASP, 4 runs (96 to 104 atoms): 547 to 743 s each on 16 vCPUs (AMD EPYC).", "r²SCAN+rVV10 elastic constants in VASP, 6 runs (96 to 104 atoms): 728 to 1,395 s each on 16 vCPUs (AMD EPYC, Intel Xeon).", "HSE06 levels in VASP, 4 runs (96 to 104 atoms): 154 to 245 s each on 16 vCPUs (AMD EPYC, Intel Xeon).", "r²SCAN optical spectrum in VASP, 4 runs (96 to 104 atoms): 423 to 822 s each on 16 vCPUs (AMD EPYC, Intel Xeon).", "melt and quench on the learned potential PET-MAD-S 1.6, 2 runs (99 to 104 atoms): 4,198 to 4,563 s each on 4 vCPUs (Intel Xeon)."]}